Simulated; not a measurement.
{"material": "amorphous Hf₂Si₂O₅N₂", "defect": "Ti in place of Hf", "method": "These results are calculated by density functional theory, in the hybrid HSE06 unless a key names another functional. The film is modelled by 6 periodic cells, with no surface, which were chosen from 12 for a low energy, a wide gap and few dangling bonds. First the learned potential PET-MAD-S 1.6 quenched them from the melt at about 70 K/ps, with springs to keep hot anions from pairing. r²SCAN then aged each by keeping whichever of over 100 local disturbances lowered it, and r²SCAN+rVV10 relaxed it to zero stress. Plain r²SCAN then relaxed its atoms once more. Each site is a random Hf atom of a cell. The film only relaxes about the defect, and isn't melted or annealed with it, so an impurity that was there during growth may be bonded otherwise. Our plane-wave PAW DFT code relaxed each charge at fixed volume and spin, first in r²SCAN (500 eV) from distorted starts and from the neighbouring charges' structures, and then in HSE06 (450 eV) from the best of those, at Γ. Spin–orbit coupling and zero-point motion are left out. Charged cells have Kumagai and Oba's correction, and vertical levels that of Gake et al., both in our own code, with the film's dielectric constants from perturbation theory in r²SCAN, at Γ in one to three of its cells.", "known_error": "In our tests, mostly on vacancies, H and main-group guests in oxides and nitrides, a site's thermodynamic level in HSE06 moved by 0.05 eV in VASP at the same structures (root mean square), by 0.2 in a cell four times as large, and by 0.2 with 60% more starts, which moved a mean of six sites by 0.1. Most hardly moved, and a few by 1 eV or more. Those starts moved HSE06's vertical levels by 0.4 eV, and formation energies in both HSE06 and r²SCAN by 0.2, apart from two sites in Si₃N₄. Where we compared them, HSE06's gaps of such cells lay from about 1.5 eV under measured ones (SiO₂ and AlN) to about 1 over (Nb₂O₅), so whether a level near an edge is in a real film's gap isn't settled.", "check_against_measurements": "We found no measured level of an identified defect in an amorphous nitride. In HSE06, eleven vertical levels in amorphous oxides were 0.9 eV from measured absorption, photoemission and detrapping energies (root mean square), which misses our bar of 0.6, though an absorption also has the attraction that these leave out. The error in a change was 1.2 eV, against 2.1 for predicting none. HSE06's thermodynamic levels in two silicate glasses failed against redox potentials in melts: under 80% of pairs were in order, and changes were worse than predicting none. A melt compensates each charge and these cells don't, and the errors follow the defect's charge, by about 1 eV for each unit.", "definitions": "A level is the Fermi level at which two relaxed charges are equal in energy, whatever barrier lies between them. A vertical level keeps the atoms of its first charge, and has no attraction between electron and hole. Each method's edges are its own highest filled and lowest empty levels of the same cell with nothing added. They can be tail states, and they and the film's own traps can lie on the miscoordinated atoms that a fast quench leaves. U is the level at which a charge gains an electron less that at which it loses one. It is given only at sites where every carrier is on or beside the defect, and the spin on the Ti changes in both steps with no bond between anions made or broken, so its mean needn't be the difference of the mean levels. A carrier counts as spread if under about half of it lies in a sphere of 15 atoms' volume. So small a cell can't hold a shallow, hydrogen-like state. A state with no unpaired electron is spin-restricted. Each method has its own state of each charge, which is the lowest that it found, except that one with a spread carrier has to be 0.7 eV lower to count, and one with a carrier trapped elsewhere 0.5 eV. Charges that weren't tried can be lower, as the film itself can trap further carriers. A bond is any contact within 0.45 Å of the covalent radii's sum that no third atom bridges at over 80°. Formation energies have the Fermi level at the method's own valence edge, and exchange atoms with ω-Ti and hcp Hf. They leave out what the glass itself gained, where undoing the defect shows a gain. If the Ti held all the change, its formal valence would be the charge plus 4. An atom's spin or share is that in its Voronoi cell.", "charges_tried": ["+1", "0", "−1", "−2"], "site": "5 of 6", "place_angstrom": [1.81, 0.58, 9.73], "bonds_of_the_Hf_that_was_there_in_r2scan": "O at 1.98, O at 2.18, N at 2.20, O at 2.22, O at 2.23, N at 2.32, O at 2.35 Å", "the_host_cells_atoms_by_number_of_bonds_in_r2scan": {"Hf": {"4": 2, "5": 2, "6": 10, "7": 6}, "N": {"3": 11, "4": 8, "5": 1}, "O": {"2": 23, "3": 24, "4": 3}, "Si": {"4": 20}}, "structure_before_relaxing_made_from_the_r2scan_host": {"lattice_angstrom": [[10.618, -0.481, -0.106], [-0.513, 11.614, -0.284], [-0.089, -0.256, 11.61]], "positions_angstrom": {"Hf1": [6.09, 10.87, 4.7], "Hf2": [5.88, 0.7, 11.68], "Hf3": [9.76, 3.67, 6.21], "Hf4": [1.76, 4.45, 9.17], "Hf5": [2.47, 8.96, 8.69], "Hf6": [9.91, 1.91, 2.24], "Hf7": [1.46, 0.13, 4.27], "Hf8": [2.86, 9.08, 4.97], "Hf9": [1.27, 7.53, 0.09], "Hf10": [4.61, 1.4, 3.72], "Hf11": [6.99, 8.47, 8.68], "Hf12": [1.08, 6.0, 3.4], "Hf13": [9.9, 6.25, 8.95], "Hf14": [5.32, -0.4, 8.41], "Hf15": [8.43, -0.03, 9.3], "Hf16": [5.89, 6.72, 4.88], "Hf17": [1.42, 6.44, 6.51], "Hf18": [10.07, 9.62, 10.82], "Hf19": [10.38, 9.17, 7.0], "N20": [6.14, 7.63, 6.65], "N21": [10.36, 0.13, 10.39], "N22": [6.43, 0.44, 9.86], "N23": [4.68, 5.22, 5.79], "N24": [2.71, 1.22, 2.49], "N25": [1.7, 9.86, 3.48], "N26": [3.56, 3.17, 3.98], "N27": [1.33, 4.07, 2.5], "N28": [8.08, 9.82, 10.1], "N29": [0.23, 5.09, 7.69], "N30": [3.77, 3.9, 9.77], "N31": [4.62, 10.05, 6.0], "N32": [8.84, 2.13, 9.4], "N33": [4.44, 7.88, 3.98], "N34": [3.41, 7.6, 6.94], "N35": [6.13, 10.68, 0.53], "N36": [3.26, 1.52, 11.28], "N37": [-0.24, 3.24, 0.46], "N38": [10.15, 5.33, 4.83], "N39": [0.63, 1.97, 3.83], "O40": [10.26, 7.29, 3.1], "O41": [2.8, 5.41, 7.72], "O42": [8.35, 2.83, 2.98], "O43": [2.47, 7.1, 2.05], "O44": [5.02, 6.34, 1.87], "O45": [7.47, 2.22, 0.49], "O46": [5.77, 5.27, 11.04], "O47": [8.82, 7.84, 8.15], "O48": [6.4, 3.51, 9.19], "O49": [4.63, 1.17, 7.47], "O50": [4.69, 9.06, 8.51], "O51": [9.15, 0.14, 1.98], "O52": [9.87, 9.94, 2.9], "O53": [4.3, 8.8, 1.39], "O54": [5.83, 2.0, 2.27], "O55": [2.04, 4.97, 5.07], "O56": [7.78, 6.66, 4.2], "O57": [4.47, 3.91, 0.88], "O58": [8.12, 3.71, 7.21], "O59": [2.02, 1.0, 7.81], "O60": [5.23, 5.86, 8.55], "O61": [1.74, 7.43, 4.76], "O62": [2.45, 8.1, 10.43], "O63": [8.56, 4.93, 9.47], "O64": [5.99, 1.1, 5.02], "O65": [6.79, 4.5, 1.77], "O66": [2.13, 4.4, -0.09], "O67": [7.2, 9.95, 3.24], "O68": [10.13, 1.73, 6.39], "O69": [0.36, 5.96, 1.21], "O70": [8.37, 9.26, 0.91], "O71": [1.72, 9.71, 6.63], "O72": [3.01, 10.9, 9.09], "O73": [3.08, 0.7, 5.34], "O74": [7.27, -1.31, 8.09], "O75": [9.26, 10.97, 7.5], "O76": [0.87, 5.91, 10.16], "O77": [10.39, 10.8, 5.43], "O78": [0.55, 10.12, 9.12], "O79": [3.05, 3.07, 6.58], "O80": [-0.44, 8.03, 10.62], "O81": [4.67, 10.92, 3.02], "O82": [0.99, 2.65, 9.65], "O83": [9.69, 7.99, 5.55], "O84": [0.76, 7.8, 7.92], "O85": [1.76, -0.21, 0.22], "O86": [0.51, 9.14, 1.12], "O87": [6.41, 8.04, 10.59], "O88": [8.33, -0.1, 5.69], "O89": [3.76, 11.34, 0.65], "Si90": [7.13, 2.93, 1.91], "Si91": [9.35, 6.81, 4.5], "Si92": [3.2, 1.47, 6.83], "Si93": [5.55, 5.13, 0.95], "Si94": [10.17, 1.83, 10.39], "Si95": [4.04, 7.54, 2.38], "Si96": [8.38, 10.25, 2.23], "Si97": [0.35, 9.21, 2.73], "Si98": [4.81, 8.63, 6.88], "Si99": [9.75, 0.18, 6.35], "Si100": [8.0, 3.52, 8.86], "Si101": [7.07, 9.29, 11.37], "Si102": [0.84, 4.42, 0.93], "Si103": [4.27, 6.06, 7.24], "Si104": [4.78, 10.32, 1.49], "Si105": [3.4, 3.22, 11.27], "Si106": [2.08, 2.71, 3.21], "Si107": [3.43, 4.12, 5.36], "Si108": [5.3, 4.61, 9.61], "Si109": [2.92, 0.67, 0.92], "Ti110": [1.81, 0.58, 9.73]}}, "gap_in_hse06_ev": 4.62, "gap_in_r2scan_ev": 3.65, "levels": [{"charges": "+1/0", "above_valence_edge_in_hse06_ev": 0.53, "below_conduction_edge_in_hse06_ev": 4.09, "above_valence_edge_in_r2scan_ev": 0.02, "notes_on_hse06": ["Here the spin changes on the atoms beside the Ti, and hardly on the Ti itself."]}, {"charges": "0/−1", "above_valence_edge_in_hse06_ev": 2.64, "below_conduction_edge_in_hse06_ev": 1.98, "above_valence_edge_in_r2scan_ev": 2.39}, {"charges": "−1/−2", "above_valence_edge_in_hse06_ev": 4.11, "below_conduction_edge_in_hse06_ev": 0.51, "above_valence_edge_in_r2scan_ev": 3.47}], "vertical_levels": [{"from_charge": "+1", "to_charge": "0", "above_valence_edge_in_hse06_ev": 1.71, "below_conduction_edge_in_hse06_ev": 2.91}, {"from_charge": "0", "to_charge": "−1", "above_valence_edge_in_hse06_ev": 3.82, "below_conduction_edge_in_hse06_ev": 0.8}, {"from_charge": "−1", "to_charge": "0", "above_valence_edge_in_hse06_ev": 1.49, "below_conduction_edge_in_hse06_ev": 3.13}, {"from_charge": "−2", "to_charge": "−1", "above_valence_edge_in_hse06_ev": 3.11, "below_conduction_edge_in_hse06_ev": 1.51}], "u_by_charge_in_hse06_ev": {"−1": 1.47}, "states_in_hse06": [{"charge": "+1", "unpaired_electrons": 1, "carriers": "on or beside the defect", "lowest_of_the_charges_tried_at_fermi_levels": "below 0.53 eV", "formation_energy_in_r2scan_ev": 1.78, "correction_included_in_hse06_ev": -0.03, "bonds_of_the_added_Ti": "O at 1.80, O at 1.97, N at 2.13, N at 2.17, O at 2.18, O at 2.35, O at 2.41 Å", "atoms_with_most_spin": [{"atom": "N21", "spin": 0.79, "from_the_added_atom_angstrom": 2.1, "bonds": "Si at 1.77, Ti at 2.13, Hf at 2.37, Hf at 2.40 Å"}], "other_minima": [{"uncorrected_energy_over_this_in_hse06_ev": 0.2, "unpaired_electrons": 1, "carriers": "some trapped elsewhere in the film"}], "unpaired_electrons_tried_in_either_method": [1], "starts": {"HSE06": 3, "r²SCAN": 14}, "largest_force_ev_per_angstrom": 0.028, "relaxed_positions_of_atoms_that_moved_over_0.15_angstrom": {"N21": [10.55, 0.17, 10.24], "O51": [9.23, 0.1, 1.85], "O59": [2.08, 0.99, 7.97], "O67": [7.25, 10.12, 3.3], "O88": [8.26, 0.0, 5.87], "Si94": [10.25, 1.91, 10.28], "Ti110": [1.96, 0.52, 9.7]}}, {"charge": "0", "unpaired_electrons": 0, "lowest_of_the_charges_tried_at_fermi_levels": "above 0.53 eV and below 2.64 eV", "formation_energy_in_r2scan_ev": 1.79, "bonds_of_the_added_Ti": "O at 1.84, N at 1.99, O at 2.15, N at 2.20, O at 2.20, O at 2.22, O at 2.43 Å", "unpaired_electrons_tried_in_either_method": [0], "starts": {"HSE06": 1, "r²SCAN": 8}, "largest_force_ev_per_angstrom": 0.036, "relaxed_positions_of_atoms_that_moved_over_0.15_angstrom": {"N21": [10.53, 0.13, 10.27], "N36": [3.11, 1.51, 11.21]}}, {"charge": "−1", "unpaired_electrons": 1, "carriers": "on or beside the defect", "lowest_of_the_charges_tried_at_fermi_levels": "above 2.64 eV and below 4.11 eV", "formation_energy_in_r2scan_ev": 4.18, "correction_included_in_hse06_ev": 0.29, "bonds_of_the_added_Ti": "O at 1.88, O at 2.12, N at 2.12, O at 2.21, O at 2.22, O at 2.31 Å", "atoms_with_most_spin": [{"atom": "Ti110", "spin": 0.92}], "unpaired_electrons_tried_in_either_method": [1], "starts": {"HSE06": 2, "r²SCAN": 8}, "largest_force_ev_per_angstrom": 0.027, "relaxed_positions_of_atoms_that_moved_over_0.15_angstrom": {"N36": [3.71, 1.64, 11.52], "O44": [5.24, 6.52, 1.93], "O57": [4.41, 4.25, 1.0], "O85": [1.78, 0.0, 0.1], "Si93": [5.64, 5.29, 0.99], "Si105": [3.53, 3.3, 11.38], "Ti110": [1.6, 0.49, 9.52]}}, {"charge": "−2", "unpaired_electrons": 2, "carriers": "on or beside the defect", "lowest_of_the_charges_tried_at_fermi_levels": "above 4.11 eV", "formation_energy_in_r2scan_ev": 7.65, "correction_included_in_hse06_ev": 0.84, "bonds_of_the_added_Ti": "O at 2.06, O at 2.23, O at 2.30, O at 2.32, O at 2.32, N at 2.38, N at 2.58 Å", "atoms_with_most_spin": [{"atom": "Ti110", "spin": 1.64}], "unpaired_electrons_tried_in_either_method": [0, 2], "starts": {"HSE06": 1, "r²SCAN": 14}, "largest_force_ev_per_angstrom": 0.05, "relaxed_positions_of_atoms_that_moved_over_0.15_angstrom": {"Hf18": [10.11, 9.79, 10.69], "N21": [10.21, 0.16, 10.46], "N36": [3.54, 1.58, 11.43], "O44": [5.19, 6.46, 1.9], "O57": [4.44, 4.13, 0.95]}}]}